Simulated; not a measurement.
{"formula": "W3Se2S4", "space_group": "P3m1", "property": "Seebeck coefficient against doping and temperature", "of": {"carriers": "holes"}, "method": {"name": "Boltzmann equation at a constant relaxation time, on r²SCAN's bands with spin–orbit coupling and without rVV10", "program": "The DFT code and BoltzTraP2 26.3.1", "known_error": "In our tests on 18 doped crystals with gaps under 1 eV in r²SCAN, it missed 76 measured coefficients by 24 μV/K in the median, and nine in ten by under 100. Our checks add no k-points between the lines that a note describes, so a value can occasionally be off by several times what they show, above all where many bands cross near an edge, as in a supercell."}, "notes": ["Each mass is that of one parabolic band with as many holes and the same conductivity or Seebeck coefficient. Those are of the holes alone, and count the undoped crystal's own among them.", "While one sign of carrier conducts, the coefficient depends on how the relaxation time changes with energy, and not on its length. The second set of values has scattering in proportion to the density of states, which in doped crystals missed measurements by more, nearly always falling short, and sometimes had the wrong sign.", "Doping only moves the Fermi level in the static crystal's bands, which is crude at 10²¹ per cm³. Phonon drag and polarons are left out, and whether the crystal can be so doped or so heated isn't calculated.", "The remaining notes are on the crystal's structure and ground state.", "With spin–orbit coupling a gap in r²SCAN+rVV10 is usually too narrow, so it needn't be nearer the real one than the gap without."], "caution": "Some of these results are doubtful; see the notes after them.", "structure": {"cell": {"a": 3.21, "c": 19.662}, "sites": [["W", "1a", 0, 0, 0], ["W", "1a", 0, 0, 0.3569], ["W", "1b", "1/3", "2/3", 0.6729], ["Se", "1b", "1/3", "2/3", 0.0864], ["Se", "1b", "1/3", "2/3", 0.9136], ["S", "1a", 0, 0, 0.5941], ["S", "1a", 0, 0, 0.7517], ["S", "1b", "1/3", "2/3", 0.2781], ["S", "1b", "1/3", "2/3", 0.4357]], "relaxed_in": "r²SCAN+rVV10", "starting_structure": "a calculated one from the Alexandria database"}, "values": {"net_doping_per_cm3": [1e+18, 1e+19, 1e+20, 1e+21], "seebeck_coefficient_microvolt_per_K": {"300 K": [439, 242, 67, 31], "600 K": [509, 314, 133, 62], "900 K": [140, 361, 190, 91]}, "seebeck_coefficient_with_scattering_by_density_of_states_microvolt_per_K": {"300 K": [429, 230, 44, -13], "600 K": [479, 281, 84, -3], "900 K": [331, 314, 122, 7]}, "seebeck_coefficient_by_axis_microvolt_per_K": {"a": {"300 K": [439, 242, 66, 26], "600 K": [508, 313, 131, 56], "900 K": [140, 358, 186, 86]}, "c": {"300 K": [null, null, null, null], "600 K": [null, null, 336, null], "900 K": [null, null, null, null]}}, "conductivity_over_relaxation_time_1e18_per_ohm_m_s": {"300 K": [0.042, 0.41, 3.5, 19], "600 K": [0.037, 0.36, 3.2, 19], "900 K": [0.066, 0.32, 2.9, 19]}, "conductivity_over_relaxation_time_by_axis_1e18_per_ohm_m_s": {"a": {"300 K": [0.062, 0.61, 5.3, 27], "600 K": [0.055, 0.54, 4.8, 27], "900 K": [0.098, 0.47, 4.2, 26]}, "c": {"300 K": [null, null, null, null], "600 K": [null, null, 0.094, null], "900 K": [null, null, null, null]}}, "undoped_seebeck_coefficient_microvolt_per_K": {"600 K": -211, "900 K": -174}, "undoped_seebeck_coefficient_with_scattering_by_density_of_states_microvolt_per_K": {"600 K": 202, "900 K": 150}, "undoped_seebeck_coefficient_by_axis_microvolt_per_K": {"a": {"600 K": -209, "900 K": -172}, "c": {"600 K": -560, "900 K": null}}, "undoped_conductivity_over_relaxation_time_1e18_per_ohm_m_s": {"600 K": 0.0028, "900 K": 0.062}, "undoped_conductivity_over_relaxation_time_by_axis_1e18_per_ohm_m_s": {"a": {"600 K": 0.0042, "900 K": 0.092}, "c": {"600 K": 5.3e-05, "900 K": 0.0028}}, "undoped_carriers_of_each_sign_per_cm3": {"600 K": 3.2e+16, "900 K": 8e+17}, "fermi_level_below_the_valence_band_top_eV": {"300 K": [-0.08, -0.02, 0.1, 0.42], "600 K": [-0.2, -0.08, 0.08, 0.4], "900 K": [-0.32, -0.17, 0.04, 0.38]}, "conductivity_mass_in_electron_masses": {"300 K": [0.68, 0.69, 0.8, 1.5], "600 K": [0.77, 0.78, 0.88, 1.5], "900 K": [0.89, 0.9, 0.98, 1.5]}, "seebeck_mass_in_electron_masses": {"300 K": [0.66, 0.63, 0.49, 1.0], "600 K": [0.57, 0.57, 0.56, 1.1], "900 K": [0.6, 0.6, 0.63, 1.1]}, "highest_power_factor_over_relaxation_time_1e10_W_per_m_K2_s": {"300 K": 2.7, "600 K": 7.3, "900 K": 16}, "doping_at_that_power_factor_per_cm3": {"300 K": 2e+19, "600 K": 1e+21, "900 K": 1e+21}, "seebeck_coefficient_at_that_power_factor_microvolt_per_K": {"300 K": 170, "600 K": 62, "900 K": 91}, "with_a_coefficient_of_at_least_100_microvolt_per_K": {"highest_power_factor_over_relaxation_time_1e10_W_per_m_K2_s": {"600 K": 5.8, "900 K": 14}, "doping_at_that_power_factor_per_cm3": {"600 K": 7e+19, "900 K": 7e+20}, "seebeck_coefficient_at_that_power_factor_microvolt_per_K": {"600 K": 154, "900 K": 101}}, "gap_of_these_bands_eV": 0.81}, "ground_state": {"method": "r²SCAN+rVV10", "program": "dft", "energy_above_hull_meV_per_atom": 20, "magnetic_order": "none"}, "notes_on_the_results": {"notes": ["The undoped crystal's own electrons and holes change the coefficient by 10 μV/K or more up to 10¹⁹ per cm³ at 900 K, and the second set's often at heavier doping and lower temperature too. Those values hang on the gap, and on giving electrons and holes the same relaxation time. r²SCAN usually makes a gap too narrow. HSE06 gives these bands a gap of 1.06 eV.", "The bands have a gap of 0.81 eV, against a gap of 1.05 eV without spin–orbit coupling.", "The sums count the calculated bands' states within 1.2 eV of the band edges, with BoltzTraP2's limit on the Fermi function's argument (fd._FD_XMAX) set to 60. For the second set, our script finds the mean squared velocity at each energy in bins of 0.005 meV, on up to eight randomly shifted k-meshes.", "BoltzTraP2 interpolated the bands from 330 k-points that symmetry leaves distinct, and misses further points near the edges by about 1 meV. The crystal's lattice planes lie up to 19.7 Å apart, so each k-point near a band edge was put on a line of 16 across the zone, at right angles to those planes. As a check, the sums were repeated with lines of half as many, and with a Fourier series that is smoother from one line to the next, each time with other random shifts. That changes the given tables of Seebeck coefficients and conductivities by 5% or less, with a coefficient's size taken as at least 86 μV/K and at most 500. Any that it changes by over 5%, or doesn't give, is null, as is an axis's coefficient wherever its conductivity is. So is any mass or power factor that rests on one, or itself changes by over 10%, or whose best doping isn't settled.", "The undoped values hang on the gap, and the coefficient above all on the assumption that electrons and holes have the same relaxation time. At 600 and 900 K the two sets disagree even in its sign, so the bands alone don't settle it. At 600 K they hold only for a perfect crystal, since a real one's defects can outnumber so few carriers. At 300 K so few carriers cross the gap that they aren't given.", "The values without an axis are for grains of all orientations side by side. It can conduct under 5% as well along c as it does at best, so the coefficient there is of little use, and a few carriers of the other sign can set it.", "The highest power factor is sought among the dopings of 10¹⁷ to 10²¹ per cm³ that give the coefficient the carriers' own sign, and leave the Fermi level within 0.5 eV of the gap. At 600 and 900 K it is still rising at one of those limits. At 600 and 900 K its coefficient is under 100 μV/K in size, so the carriers' own conduction of heat would leave a poor thermoelectric.", "The remaining notes are on the crystal's structure and ground state.", "At its size, the gap in r²SCAN+rVV10 is typically 20 to 40% too narrow, by our tests, and can be under half the real one."]}, "run_times": {"this_property": ["r²SCAN single point, 2 runs (9 atoms): 9 s (98 k-points) and 14 s (288 k-points) on 4 vCPUs (AMD EPYC).", "r²SCAN single point with band energies, 2 runs (9 atoms, 98 k-points): 11 s (bands at 15 k-points) and 18 s (bands at 72 k-points) on 4 vCPUs (AMD EPYC).", "r²SCAN+SOC single point with band energies, 3 runs (9 atoms, 98 k-points): from 10 s (bands at 10 k-points) to 18 s (bands at 51 k-points) on 16 vCPUs (AMD EPYC), summing to 42 s.", "r²SCAN+SOC single point with band energies, 2 runs (9 atoms, 98 k-points): 3.6 min (bands at 133 k-points) and 4.4 min (bands at 132 k-points) on 4 vCPUs (Intel Xeon).", "BoltzTraP2, band interpolation and Boltzmann transport, 3 runs (9 atoms, 18 bands): from 29 s (170 irreducible k-points) to 83 s (330 irreducible k-points) on 4 vCPUs (AMD EPYC), summing to 3.1 min.", "Together these used 59 vCPU-minutes."]}}